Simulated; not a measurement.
{"formula": "SrPtZn2", "space_group": "R3m", "property": "Bader charges", "method": {"name": "r²SCAN, with Bader's analysis of the density", "program": "our DFT code", "known_error": "In our tests on over 100 crystals, our DFT code's and VASP's mean charges of an element differed by 0.01 e in the median, and by about 0.3 e at most, in perchlorates, where our DFT code's match a calculation with all the electrons."}, "notes": ["Sites are numbered by element in the order of the structure's list, and are given only where an element's atoms differ by 0.05 e or more.", "A Bader charge is not an oxidation state: in a salt it's usually smaller, and in an alloy it also counts how the atoms share the space.", "Our own script averages the atoms' charges, and gives any maximum of the density on a bond between two like atoms of a non-metal or metalloid to those atoms.", "Electrons between the atoms, as in an electride, count as an atom's unless the density has a maximum there.", "The values leave out spin–orbit coupling."], "caution": "The crystal's structure or ground state is in some doubt; see the notes after the results.", "structure": {"cell": {"a": 4.397, "c": 16.11}, "sites": [["Sr", "3a", 0, 0, 0], ["Pt", "3a", 0, 0, 0.1921], ["Zn", "3a", 0, 0, 0.5194], ["Zn", "3a", 0, 0, 0.811]], "relaxed_in": "r²SCAN", "starting_structure": "a calculated one from the Alexandria database"}, "values": {"mean_charges_e": {"Sr": 1.39, "Pt": -1.49, "Zn": 0.05}, "charges_of_unlike_sites_e": {"Zn1": 0.16, "Zn2": -0.07}, "mean_basin_volumes_Å3": {"Sr": 21.4, "Pt": 30.0, "Zn": 19.3}}, "ground_state": {"method": "r²SCAN", "program": "our DFT code", "energy_above_hull_meV_per_atom": 16, "magnetic_order": "none"}, "notes_on_the_results": {"notes": ["The remaining notes are on the crystal's structure and ground state.", "The crystal lies 16 meV per atom above another structure of this formula, one built by analogy with a form of CaPtZn₂, in space group Pnma."]}, "run_times": {"this_property": ["Our DFT code, r²SCAN single point with Bader charges (4 atoms, 2,560 k-points): 64 s on 4 vCPUs (Intel Xeon)."]}}